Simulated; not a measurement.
{"series": "Core levels of the products of the adsorption of the disubstituted silanes, SiH2X2, on bare Cu₂O(111)", "what_changes": "the group X", "about": "These values are gathered from the members' own records, and the series may have further members that aren't given here. A pair of members is compared in the methods that have both. The methods disagree on it if two put it in opposite orders, each by more than any stated margin, and it's otherwise too close to tell if one is within that margin. Signs are counted likewise. A percentage is null where the mean size is within the margin. Agreement between methods doesn't show that they're right.", "quantities": [{"quantity": "Si 2p3/2 binding energy from the clean face's vacuum level, in eV", "methods_and_checks": ["Plane-wave PAW DFT in VASP 6.6.1, as the difference of total energies with and without a core hole, corrected on a surface for the hole's periodic images. Each functional takes the same structure, which r²SCAN+rVV10 in our DFT code relaxed, mostly from a learned potential's proposal. Each element's binding energies are tied to one measured line, so the functionals' agreement on their size shows little, and it's their changes between members that test them. The runs have a frozen core, and on our test molecules r²SCAN's 2p shifts of Al, Si, P and S were on average 6 to 7% larger than all-electron PySCF's, by up to 0.6 eV, and some metals' were off by as large a share or more. A small shift whose initial- and final-state parts nearly cancel can be off by a larger one. A member with unlike atoms of an element gives the sort that its note names. Unless the quantity names an element, that atom can be of another element from one member to the next, as the one that binds comes first. Outside metals each face has its own zero, its vacuum level, so a change of binding energy between faces includes that of their potentials, and spectra wouldn't show it as it stands. Members can differ in their site and coverage, and their own records have the known errors."], "members": [{"member": "SiH2Cl2", "note": "2p3/2 of Si in ClH2Si, bonded to 2 H and Cl, and to O of the surface; its own record has a doubt; its sort is unchecked against measurements. Its energy was slow to settle, probably as electrons drifted into a level that the hole pulls down, so every functional's value may include some or all of that transfer.", "r²SCAN": 107.38, "HSE06": 107.55, "PBEsol": 107.22}, {"member": "SiH2I2", "note": "2p3/2 of Si in H2ISi, bonded to 2 H and I, and to O of the surface; its own record has a doubt; its sort is unchecked against measurements. Its energy was slow to settle, probably as electrons drifted into a level that the hole pulls down, so every functional's value may include some or all of that transfer.", "HSE06": 107.21, "PBEsol": 106.89}, {"member": "SiH2(NEt2)2", "note": "2p3/2 of Si in C8H21N2Si, bonded to H and 2 N, and to O and Cu of the surface; its own record has a doubt; its sort is unchecked against measurements", "r²SCAN": 106.86, "HSE06": 106.99, "PBEsol": 106.72}, {"member": "SiH2(NHtBu)2", "note": "2p3/2 of Si in C8H21N2Si, bonded to H and 2 N, and to O of the surface; its own record has a doubt; its sort is unchecked against measurements", "r²SCAN": 106.98, "HSE06": 107.09, "PBEsol": 106.8}]}, {"quantity": "shift of the named atom's line from the free molecule's, in eV", "methods_and_checks": ["Plane-wave PAW DFT in VASP 6.6.1, as the difference of total energies with and without a core hole, corrected on a surface for the hole's periodic images. Each functional takes the same structure, which r²SCAN+rVV10 in our DFT code relaxed, mostly from a learned potential's proposal. Each element's binding energies are tied to one measured line, so the functionals' agreement on their size shows little, and it's their changes between members that test them. The runs have a frozen core, and on our test molecules r²SCAN's 2p shifts of Al, Si, P and S were on average 6 to 7% larger than all-electron PySCF's, by up to 0.6 eV, and some metals' were off by as large a share or more. A small shift whose initial- and final-state parts nearly cancel can be off by a larger one. A member with unlike atoms of an element gives the sort that its note names. Unless the quantity names an element, that atom can be of another element from one member to the next, as the one that binds comes first. Outside metals each face has its own zero, its vacuum level, so a change of binding energy between faces includes that of their potentials, and spectra wouldn't show it as it stands. Members can differ in their site and coverage, and their own records have the known errors."], "members": [{"member": "SiH2Cl2", "note": "2p3/2 of Si in ClH2Si, bonded to 2 H and Cl, and to O of the surface; counted from free SiH2Cl2's Si bonded to 2 H and 2 Cl; its own record has a doubt; its sort is unchecked against measurements. Its energy was slow to settle, probably as electrons drifted into a level that the hole pulls down, so every functional's value may include some or all of that transfer.", "r²SCAN": -1.46, "HSE06": -1.34, "PBEsol": -1.52}, {"member": "SiH2I2", "note": "2p3/2 of Si in H2ISi, bonded to 2 H and I, and to O of the surface; counted from free SiH2I2's Si bonded to 2 H and 2 I; its own record has a doubt; its sort is unchecked against measurements. Its energy was slow to settle, probably as electrons drifted into a level that the hole pulls down, so every functional's value may include some or all of that transfer.", "HSE06": -0.86, "PBEsol": -1.08}, {"member": "SiH2(NEt2)2", "note": "2p3/2 of Si in C8H21N2Si, bonded to H and 2 N, and to O and Cu of the surface; counted from free SiH2(NEt2)2's Si bonded to 2 H and 2 N; its own record has a doubt; its sort is unchecked against measurements", "r²SCAN": 0.74, "HSE06": 0.83, "PBEsol": 0.66}, {"member": "SiH2(NHtBu)2", "note": "2p3/2 of Si in C8H21N2Si, bonded to H and 2 N, and to O of the surface; counted from free SiH2(NHtBu)2's Si bonded to 2 H and 2 N; its own record has a doubt; its sort is unchecked against measurements", "r²SCAN": 0.71, "HSE06": 0.78, "PBEsol": 0.59}]}, {"quantity": "shift from the substrate's own line, of a surface atom that the species has changed, in eV", "methods_and_checks": ["Plane-wave PAW DFT in VASP 6.6.1, as the difference of total energies with and without a core hole, corrected on a surface for the hole's periodic images. Each functional takes the same structure, which r²SCAN+rVV10 in our DFT code relaxed, mostly from a learned potential's proposal. Each element's binding energies are tied to one measured line, so the functionals' agreement on their size shows little, and it's their changes between members that test them. The runs have a frozen core, and on our test molecules r²SCAN's 2p shifts of Al, Si, P and S were on average 6 to 7% larger than all-electron PySCF's, by up to 0.6 eV, and some metals' were off by as large a share or more. A small shift whose initial- and final-state parts nearly cancel can be off by a larger one. A member with unlike atoms of an element gives the sort that its note names. Unless the quantity names an element, that atom can be of another element from one member to the next, as the one that binds comes first. Outside metals each face has its own zero, its vacuum level, so a change of binding energy between faces includes that of their potentials, and spectra wouldn't show it as it stands. Members can differ in their site and coverage, and their own records have the known errors."], "members": [{"member": "SiH2Cl2", "note": "2p3/2 of surface Cu bonded to O, and to Cl of the species; the mean of 1 at 0.34 and 1 at 0.33 in r²SCAN; its own record has a doubt; its sort is unchecked against measurements", "r²SCAN": 0.34, "HSE06": 0.37, "PBEsol": 0.33}, {"member": "SiH2I2", "note": "2p3/2 of surface Cu bonded to O, and to I of the species; its own record has a doubt; its sort is unchecked against measurements", "r²SCAN": 0.42, "HSE06": 0.44, "PBEsol": 0.4}, {"member": "SiH2(NEt2)2", "note": "2p3/2 of surface Cu bonded to O, and to N of the species; its own record has a doubt; its sort is unchecked against measurements", "r²SCAN": 0.66, "HSE06": 0.7, "PBEsol": 0.6}, {"member": "SiH2(NHtBu)2", "note": "2p3/2 of surface Cu bonded to O, and to N of the species; its own record has a doubt; its sort is unchecked against measurements", "r²SCAN": 0.27, "HSE06": 0.33, "PBEsol": 0.23}], "agreement": {"margin": 0.1, "all methods": {"on_each_member's_sign": {"agree": 4, "disagree": 0}, "on_each_pair's_order": {"agree": 4, "disagree": 0, "too_close_to_tell": 2}}, "HSE06 against r²SCAN": {"on_each_member's_sign": {"agree": 4, "disagree": 0}, "on_each_pair's_order": {"agree": 4, "disagree": 0, "too_close_to_tell": 2}, "mean_difference": 0.0375, "mean_absolute_difference_as_percent_of_the_mean_size": 8.9, "mean_absolute_difference_in_changes_between_members_as_percent_of_their_mean_size": 10.4}, "PBEsol against r²SCAN": {"on_each_member's_sign": {"agree": 4, "disagree": 0}, "on_each_pair's_order": {"agree": 4, "disagree": 0, "too_close_to_tell": 2}, "mean_difference": -0.0325, "mean_absolute_difference_as_percent_of_the_mean_size": 7.7, "mean_absolute_difference_in_changes_between_members_as_percent_of_their_mean_size": 13.6}}}, {"quantity": "N 1s binding energy from the clean face's vacuum level, in eV", "methods_and_checks": ["Plane-wave PAW DFT in VASP 6.6.1, as the difference of total energies with and without a core hole, corrected on a surface for the hole's periodic images. Each functional takes the same structure, which r²SCAN+rVV10 in our DFT code relaxed, mostly from a learned potential's proposal. Each element's binding energies are tied to one measured line, so the functionals' agreement on their size shows little, and it's their changes between members that test them. The runs have a frozen core, and on our test molecules r²SCAN's 2p shifts of Al, Si, P and S were on average 6 to 7% larger than all-electron PySCF's, by up to 0.6 eV, and some metals' were off by as large a share or more. A small shift whose initial- and final-state parts nearly cancel can be off by a larger one. A member with unlike atoms of an element gives the sort that its note names. Unless the quantity names an element, that atom can be of another element from one member to the next, as the one that binds comes first. Outside metals each face has its own zero, its vacuum level, so a change of binding energy between faces includes that of their potentials, and spectra wouldn't show it as it stands. Members can differ in their site and coverage, and their own records have the known errors."], "members": [{"member": "SiH2(NEt2)2", "note": "1s of N in C8H21N2Si, bonded to 2 C and Si, and to Cu of the surface; its own record has a doubt; its sort is unchecked against measurements", "r²SCAN": 404.83, "HSE06": 404.93, "PBEsol": 404.94}, {"member": "SiH2(NHtBu)2", "note": "1s of N in C8H21N2Si, bonded to H, C and Si, and to Cu of the surface; its own record has a doubt; its sort is unchecked against measurements", "r²SCAN": 404.54, "HSE06": 404.66, "PBEsol": 404.59}], "agreement": {"margin": 0.1, "all methods": {"on_each_member's_sign": {"agree": 2, "disagree": 0}, "on_each_pair's_order": {"agree": 1, "disagree": 0}}, "HSE06 against r²SCAN": {"on_each_member's_sign": {"agree": 2, "disagree": 0}, "on_each_pair's_order": {"agree": 1, "disagree": 0}, "mean_difference": 0.11, "mean_absolute_difference_as_percent_of_the_mean_size": 0.0, "mean_absolute_difference_in_changes_between_members_as_percent_of_their_mean_size": 6.9}, "PBEsol against r²SCAN": {"on_each_member's_sign": {"agree": 2, "disagree": 0}, "on_each_pair's_order": {"agree": 1, "disagree": 0}, "mean_difference": 0.08, "mean_absolute_difference_as_percent_of_the_mean_size": 0.0, "mean_absolute_difference_in_changes_between_members_as_percent_of_their_mean_size": 20.7}}}, {"quantity": "C 1s binding energy from the clean face's vacuum level, in eV", "methods_and_checks": ["Plane-wave PAW DFT in VASP 6.6.1, as the difference of total energies with and without a core hole, corrected on a surface for the hole's periodic images. Each functional takes the same structure, which r²SCAN+rVV10 in our DFT code relaxed, mostly from a learned potential's proposal. Each element's binding energies are tied to one measured line, so the functionals' agreement on their size shows little, and it's their changes between members that test them. The runs have a frozen core, and on our test molecules r²SCAN's 2p shifts of Al, Si, P and S were on average 6 to 7% larger than all-electron PySCF's, by up to 0.6 eV, and some metals' were off by as large a share or more. A small shift whose initial- and final-state parts nearly cancel can be off by a larger one. A member with unlike atoms of an element gives the sort that its note names. Unless the quantity names an element, that atom can be of another element from one member to the next, as the one that binds comes first. Outside metals each face has its own zero, its vacuum level, so a change of binding energy between faces includes that of their potentials, and spectra wouldn't show it as it stands. Members can differ in their site and coverage, and their own records have the known errors."], "members": [{"member": "SiH2(NEt2)2", "note": "1s of C in C8H21N2Si, bonded to 2 H, N and C; its own record has a doubt; its sort is unchecked against measurements", "r²SCAN": 291.66, "HSE06": 291.76, "PBEsol": 291.61}, {"member": "SiH2(NHtBu)2", "note": "1s of C in C8H21N2Si, bonded to 3 H and C, and to Cu of the surface; its own record has a doubt; its sort is unchecked against measurements", "r²SCAN": 290.06, "HSE06": 290.24, "PBEsol": 290.0}], "agreement": {"margin": 0.1, "all methods": {"on_each_member's_sign": {"agree": 2, "disagree": 0}, "on_each_pair's_order": {"agree": 1, "disagree": 0}}, "HSE06 against r²SCAN": {"on_each_member's_sign": {"agree": 2, "disagree": 0}, "on_each_pair's_order": {"agree": 1, "disagree": 0}, "mean_difference": 0.14, "mean_absolute_difference_as_percent_of_the_mean_size": 0.0, "mean_absolute_difference_in_changes_between_members_as_percent_of_their_mean_size": 5.0}, "PBEsol against r²SCAN": {"on_each_member's_sign": {"agree": 2, "disagree": 0}, "on_each_pair's_order": {"agree": 1, "disagree": 0}, "mean_difference": -0.055, "mean_absolute_difference_as_percent_of_the_mean_size": 0.0, "mean_absolute_difference_in_changes_between_members_as_percent_of_their_mean_size": 0.6}}}]}